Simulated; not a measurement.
{"property": "binding energies and charge levels of a defect pair", "host": "monoclinic ZrO₂", "formula": "ZrO2", "space_group": "P2_1/c", "defect": "N on a site of O next to an interstitial F", "symbol": "N_O–F_i", "method": "The defects' values and the gaps are calculated by DFT, and not measured. The main ones are the hybrid HSE06's, with PBE0's and r²SCAN's beside them where those were obtained. The program is the DFT code, a plane-wave PAW code, at 420 eV, with one mean-value k-point in each supercell. In every functional the cell is held at r²SCAN's lattice, and the host's sites and the distances between them are r²SCAN's. At each charge r²SCAN relaxed many starts in the small cell (sites, bonds made or broken, spins and random moves), and the best of those in the main cell. HSE06 then relaxed the best few at the charges that might be stable, with further starts where a carrier might settle on one atom. PBE0, whose gap is wider, relaxed HSE06's lowest states again. Charged cells have Kumagai and Oba's correction (Phys. Rev. B 89, 195205), by our own code, with the static permittivity. Band edges are the perfect crystal's in the same functional, a hybrid's from a coarse mesh plus r²SCAN's change to a fine one, and they aren't shifted to the measured gap. As a check of the size, r²SCAN's lowest structures were relaxed again in the large cell. There is no spin–orbit coupling, dispersion term or vibrational energy. Each run's spin is collinear and fixed. Open shells with no net spin were tried only on dangling bonds in a covalent crystal, or where some moments had turned over by themselves. Holes on separate anions were mostly tried only with parallel spins, so their net spin is undecided.", "known_error": "Against 60 measured levels of pairs, most of them in Si and none a deep one in an oxide, this method's HSE06 missed by 0.09 eV on average and by at most 0.42, so close levels or spins may be in the wrong order, and 14 of the 60 came out metastable or at or beyond a band's edge. Against 18 measured binding energies HSE06 missed by 0.21 eV on average and by at most 0.74, nearly always binding too strongly. Other functionals' values weren't checked against measurements. Levels in wide-gap oxides and nitrides are probably less sure, since they move with the share of exact exchange. The large cell moved about 95% of r²SCAN's levels and bindings by 0.09 eV or less, though it tends to move a layered host's further. Searching 61 defects again, with three times the random moves, found a lower state in HSE06 for 5 of them, by 0.2 to 0.5 eV, and at 7 of 183 stable charges.", "definitions": "The two parts are nearest neighbours of their kinds of site, and an interstitial lies beside its partner or on an atom beside it. A binding energy is the separate parts' energy less the pair's, so it's positive where they attract. At a fixed charge the parts share it in the cheapest way that their counted states allow, which may leave a hole (h⁺) or an electron (e⁻) to the crystal. At a given Fermi level each has its own stable charge, and electrons come and go at that level. A neutral defect is the lowest of its neutral state and its charged ones with their carriers given to the crystal, at the band's edge or self-trapped. Each charge has the lowest sites, shape and spin that were found for it, so a level may join states on unlike sites. Levels are thermodynamic. Stable charges, structures and unlabelled values are HSE06's. A level at or just beyond an edge is of a localised state, and may lie inside the real gap, above all where HSE06's is too narrow. Another functional's values are for the same charges, from its own valence band, and may lie outside its own gap. They're left out where no such state was obtained in it, or its lowest isn't counted. A state isn't counted if a carrier has over 30% of its weight spread on the far half of the atoms, so shallow, hydrogen-like levels are missing, and such a donor or acceptor shows as charged across the gap. Nor is one in which the host breaks down at an extreme charge, by joining its anions with more holes than the parts bring or by further atoms leaving their sites, though most that have a milder charge's shape do count, as do most pairs with v_O at +2. Such states weren't searched in full. A state's energy is its cell's less the perfect cell's, with its electrons exchanged at the valence band's top and no reservoir for its atoms. Its nearest atoms are in Å from its middle. An atom's moment is the spin in its share of the cell, which can be a neighbour's dangling bond's. A small v is a vacancy.", "notes_with_values_in_HSE06_unless_they_name_another_method": ["Some of these results are doubtful; see the notes after them."], "band_gap_eV": {"HSE06": 5.21, "PBE0": 5.97, "r2SCAN": 4.16}, "binding_energies": {"at_fixed_charge": [{"reaction": "N_O(+5) + F_i(+1) → N_O–F_i(+6)", "binding_eV": {"HSE06": 1.6, "PBE0": 1.61}}, {"reaction": "N_O(+4) + F_i(0) → N_O–F_i(+4)", "doubt": "Undecided, since in HSE06 it would move by +0.7 eV with the rearranged states that aren't counted.", "binding_eV": {"HSE06": 1.88, "PBE0": 1.88, "r2SCAN": 1.91, "r2SCAN_in_the_large_cell": 1.87}}, {"reaction": "N_O(+4) + F_i(-1) → N_O–F_i(+3)", "binding_eV": {"HSE06": 2.26, "PBE0": 2.26}}, {"reaction": "N_O(+1) + F_i(-1) → N_O–F_i(0)", "doubt": "Undecided, since in HSE06 it would move by +0.6 eV with the rearranged states that aren't counted.", "binding_eV": {"HSE06": 1.32, "PBE0": 1.33, "r2SCAN": 1.43, "r2SCAN_in_the_large_cell": 1.42}}, {"reaction": "N_O(-1) + F_i(-1) → N_O–F_i(-2)", "binding_eV": {"HSE06": -0.1, "PBE0": -0.1, "r2SCAN": -0.1, "r2SCAN_in_the_large_cell": -0.12}}], "by_fermi_level_in_HSE06": [{"fermi_level": "the host's own trapped hole's", "reaction": "N_O(+5) + F_i(+1) → N_O–F_i(+6)", "binding_eV": {"HSE06": 1.6}}, {"fermi_level": "mid-gap", "reaction": "N_O(-1) + F_i(-1) → N_O–F_i(-2)", "doubt": "Undecided, since in HSE06 it would move by +0.3 eV with the rearranged states that aren't counted.", "binding_eV": {"HSE06": -0.1}}, {"fermi_level": "the conduction band's bottom", "reaction": "N_O(-1) + F_i(-1) → N_O–F_i(-2)", "binding_eV": {"HSE06": -0.1}}], "between_neutral_defects_in_HSE06": {"doubt": "Undecided, since in HSE06 it would move by +0.6 eV with the rearranged states that aren't counted.", "binding_eV": {"HSE06": 2.01}, "with_their_carriers_in_the_crystal": []}}, "stable_charges_in_HSE06": [6, 4, 3, 0, -2], "charge_transition_levels": [{"transition": "(+6/+4)", "above_valence_band_eV": {"HSE06": 0.54, "PBE0": 0.93}, "below_conduction_band_in_HSE06_eV": 4.66}, {"transition": "(+4/+3)", "above_valence_band_eV": {"HSE06": 0.92, "PBE0": 1.3}, "below_conduction_band_in_HSE06_eV": 4.29}, {"transition": "(+3/0)", "above_valence_band_eV": {"HSE06": 1.95, "PBE0": 2.32}, "below_conduction_band_in_HSE06_eV": 3.26}, {"transition": "(0/-2)", "above_valence_band_eV": {"HSE06": 2.46, "PBE0": 2.85, "r2SCAN": 1.72, "r2SCAN_in_the_large_cell": 1.74}, "below_conduction_band_in_HSE06_eV": 2.74}], "levels_of_metastable_charges_between": [{"transition": "(+6/+5)", "above_valence_band_eV": {"HSE06": 0.76}, "below_conduction_band_in_HSE06_eV": 4.45}, {"transition": "(+5/+4)", "above_valence_band_eV": {"HSE06": 0.33}, "below_conduction_band_in_HSE06_eV": 4.88}, {"transition": "(+3/+2)", "above_valence_band_eV": {"HSE06": 1.95, "PBE0": 2.34}, "below_conduction_band_in_HSE06_eV": 3.25}, {"transition": "(+2/+1)", "above_valence_band_eV": {"HSE06": 3.06}, "below_conduction_band_in_HSE06_eV": 2.15}, {"transition": "(+1/0)", "above_valence_band_eV": {"HSE06": 0.83, "r2SCAN": 0.12}, "below_conduction_band_in_HSE06_eV": 4.38}, {"transition": "(0/-1)", "above_valence_band_eV": {"HSE06": 2.89, "r2SCAN": 2.08}, "below_conduction_band_in_HSE06_eV": 2.31}, {"transition": "(-1/-2)", "above_valence_band_eV": {"HSE06": 2.03, "r2SCAN": 1.37}, "below_conduction_band_in_HSE06_eV": 3.17}], "parts_alone": {"N_O": {"stable_charges_in_HSE06": [5, 4, 2, -1], "charge_transition_levels": [{"transition": "(+5/+4)", "above_valence_band_eV": {"HSE06": 0.85, "PBE0": 1.22, "r2SCAN": 0.12, "r2SCAN_in_the_large_cell": 0.12}, "below_conduction_band_in_HSE06_eV": 4.36}, {"transition": "(+4/+2)", "above_valence_band_eV": {"HSE06": 1.48, "PBE0": 1.86, "r2SCAN": 0.67, "r2SCAN_in_the_large_cell": 0.66}, "below_conduction_band_in_HSE06_eV": 3.73}, {"transition": "(+2/-1)", "above_valence_band_eV": {"HSE06": 1.81, "PBE0": 2.2, "r2SCAN": 1.06, "r2SCAN_in_the_large_cell": 1.06}, "below_conduction_band_in_HSE06_eV": 3.4}], "levels_of_metastable_charges_between": [{"transition": "(+4/+3)", "above_valence_band_eV": {"HSE06": 1.65, "PBE0": 2.02, "r2SCAN": 0.79, "r2SCAN_in_the_large_cell": 0.78}, "below_conduction_band_in_HSE06_eV": 3.56}, {"transition": "(+3/+2)", "above_valence_band_eV": {"HSE06": 1.32, "PBE0": 1.7, "r2SCAN": 0.56, "r2SCAN_in_the_large_cell": 0.54}, "below_conduction_band_in_HSE06_eV": 3.89}, {"transition": "(+2/+1)", "above_valence_band_eV": {"HSE06": 1.93, "PBE0": 2.33, "r2SCAN": 1.24, "r2SCAN_in_the_large_cell": 1.23}, "below_conduction_band_in_HSE06_eV": 3.27}, {"transition": "(+1/0)", "above_valence_band_eV": {"HSE06": 1.98, "PBE0": 2.35, "r2SCAN": 1.06, "r2SCAN_in_the_large_cell": 1.08}, "below_conduction_band_in_HSE06_eV": 3.22}, {"transition": "(0/-1)", "above_valence_band_eV": {"HSE06": 1.52, "PBE0": 1.91, "r2SCAN": 0.86, "r2SCAN_in_the_large_cell": 0.87}, "below_conduction_band_in_HSE06_eV": 3.69}]}, "F_i": {"stable_charges_in_HSE06": [1, 0, -1], "charge_transition_levels": [{"transition": "(+1/0)", "above_valence_band_eV": {"HSE06": 0.52, "PBE0": 0.9, "r2SCAN": -0.06, "r2SCAN_in_the_large_cell": -0.05}, "below_conduction_band_in_HSE06_eV": 4.69}, {"transition": "(0/-1)", "above_valence_band_eV": {"HSE06": 1.3, "PBE0": 1.68, "r2SCAN": 0.65, "r2SCAN_in_the_large_cell": 0.66}, "below_conduction_band_in_HSE06_eV": 3.91}]}}, "states": [{"method": "HSE06", "charge": 6, "stable_for_fermi_levels_eV": [0.0, 0.54], "net_spin_μB": 0, "structure": "One O lies between the sites, with 1 N at 1.21 Å, 5 O at 2.09 to 2.67 Å, 1 F at 2.45 Å and 3 Zr at 2.53 to 2.87 Å. One F lies 0.98 Å from a 3-fold site of O, with 3 Zr at 2.22 to 2.52 Å and 6 O at 2.45 to 2.66 Å. One N lies between the sites, with 2 O at 1.21 to 1.26 Å and 3 Zr at 2.32 to 2.88 Å. A 3-fold site of O is empty, 2.16 Å from the O, 3.65 Å from the F and 1.39 Å from the N. Of the host's other atoms, these have drawn together: O–O from 2.80 to 1.44 Å. Of the host's other atoms, these have drawn apart: Zr–O from 2.16 to 3.01 Å and O–Zr from 2.16 to 3.02 Å.", "energy_eV": {"HSE06": -628.572}, "of_which_Kumagai_Oba_correction_eV": 2.883, "nearest_atoms": ["O 0.77 0.24 -0.32", "F -0.20 1.67 1.41", "N -0.17 -0.33 -0.83", "O -0.06 -0.57 -2.06", "Zr 0.97 0.26 2.66", "Zr 1.55 -2.77 0.08", "Zr -1.94 0.02 0.62", "O 0.49 -3.15 -1.75", "Zr -1.34 -2.49 -2.21", "Zr 1.38 2.68 -0.05", "O 2.51 -1.13 -1.21", "O -0.72 -0.86 2.00", "O -2.62 -1.19 -1.07", "O 0.66 2.01 -1.94", "O -0.61 1.39 3.83", "O 2.34 1.45 1.60", "Zr 1.99 0.50 -2.56", "O 2.01 -1.23 1.45", "O -2.79 1.49 1.75", "O -0.37 3.68 -0.31", "O 3.02 1.51 -1.00", "O 0.13 -4.04 0.78", "O -2.28 1.43 -0.92", "Zr -2.12 3.01 3.13", "O -0.82 4.38 2.33", "Zr 3.62 -0.04 0.44"], "next_state_found": {"method": "HSE06", "higher_by_eV": {"HSE06": 0.92}, "net_spin_μB": 2, "structure": "One O lies between the sites, with 1 N at 1.31 Å, 3 O at 2.20 to 2.76 Å, 2 Zr at 2.25 to 2.60 Å and 1 F at 2.42 Å. One F lies between the sites, with 4 Zr at 2.20 to 2.73 Å and 7 O at 2.40 to 2.78 Å. One N lies between the sites, with 2 O at 1.31 to 1.34 Å and 4 Zr at 2.51 to 2.86 Å. A 3-fold site of O is empty, 2.02 Å from the O, 3.92 Å from the F and 1.10 Å from the N. A 3-fold site of O is empty, 1.20 Å from the O, 1.23 Å from the F and 2.43 Å from the N. The two empty sites are 2.85 Å apart. Of the host's other atoms, these have drawn together: O–O from 2.80 to 1.44 Å. Of the host's other atoms, these have drawn apart: Zr–O from 2.16 to 2.95 Å and O–Zr from 2.16 to 2.93 Å. Its largest moments, in μB, are 0.77 on O, 0.58 on N, 0.30 on O and 0.17 on O."}}, {"method": "HSE06", "charge": 5, "stable_for_fermi_levels_eV": null, "net_spin_μB": 1, "structure": "One O lies between the sites, with 1 N at 1.30 Å, 3 Zr at 2.18 to 2.87 Å, 4 O at 2.20 to 2.75 Å and 1 F at 2.38 Å. One F lies between the sites, with 4 Zr at 2.21 to 2.75 Å and 7 O at 2.38 to 2.81 Å. One N lies 0.99 Å from a 3-fold site of O, with 2 O at 1.30 to 1.35 Å and 4 Zr at 2.41 to 2.90 Å. A 3-fold site of O is empty, 1.21 Å from the O, 1.18 Å from the F and 2.48 Å from the N. Of the host's other atoms, these have drawn together: O–O from 2.80 to 1.44 Å. Of the host's other atoms, these have drawn apart: Zr–O from 2.16 to 3.01 Å and O–Zr from 2.16 to 2.95 Å. Its largest moments, in μB, are 0.55 on N, 0.19 on O and 0.13 on O.", "energy_eV": {"HSE06": -627.811}, "of_which_Kumagai_Oba_correction_eV": 1.949}, {"method": "HSE06", "charge": 4, "stable_for_fermi_levels_eV": [0.54, 0.92], "net_spin_μB": 0, "structure": "One N lies between the sites, with 2 O at 1.26 Å and 3 Zr at 2.46 to 2.78 Å. One F lies 0.82 Å from a 3-fold site of O, with 1 N at 2.16 Å, 3 Zr at 2.28 to 2.37 Å and 8 O at 2.45 to 2.86 Å. One O lies between the sites, with 1 N at 1.26 Å, 2 O at 2.11 to 2.60 Å, 2 Zr at 2.39 to 2.48 Å and 1 F at 2.65 Å. A 3-fold site of O is empty, 2.30 Å from the N, 3.46 Å from the F and 1.16 Å from the O.", "energy_eV": {"HSE06": -627.483}, "of_which_Kumagai_Oba_correction_eV": 1.467, "nearest_atoms": ["N -0.57 0.38 -0.65", "F 0.78 -1.11 -1.44", "O -0.05 0.50 0.48", "O -0.40 1.38 -1.40", "O -2.69 -0.06 -0.05", "O 1.89 -0.23 2.45", "Zr 1.83 0.87 -1.83", "Zr 0.64 0.99 3.65", "Zr 1.20 -1.51 0.84", "Zr -2.16 1.47 1.36", "Zr -1.49 -1.79 -1.37", "O 2.63 -0.20 -0.13", "O -1.12 1.92 3.12", "O -0.34 -3.32 -1.99", "O 0.74 0.32 -3.55", "O 2.18 -2.93 -0.29", "O -0.86 2.96 0.68", "O -2.12 -0.28 -2.72", "O -0.66 -2.20 0.56", "O -0.57 -0.57 4.18", "O 3.17 -0.27 -2.78", "O 2.57 -2.79 -2.95", "O 1.64 2.44 2.29", "O 2.17 2.34 -0.36", "O -2.98 -0.17 2.55"], "next_state_found": {"method": "HSE06", "higher_by_eV": {"HSE06": 1.1}, "net_spin_μB": 0, "structure": "One F lies between the sites, with 3 Zr at 2.17 to 2.54 Å and 6 O at 2.33 to 2.73 Å. One N lies 0.87 Å from a 3-fold site of O, with 2 O at 1.41 to 1.44 Å and 3 Zr at 2.26 to 2.61 Å. Those two atoms are 3.77 Å apart. Of the host's other atoms, these have drawn together: O–O from 2.80 to 1.44 Å. Of the host's other atoms, these have drawn apart: Zr–O from 2.16 to 3.18 Å and O–Zr from 2.16 to 2.83 Å."}}, {"method": "HSE06", "charge": 3, "stable_for_fermi_levels_eV": [0.92, 1.95], "net_spin_μB": 1, "structure": "One O lies between the sites, with 1 N at 1.26 Å, 1 Zr at 2.15 Å, 4 O at 2.19 to 2.78 Å and 1 F at 2.25 Å. One N lies between the sites, with 2 O at 1.26 to 1.38 Å and 4 Zr at 2.30 to 2.86 Å. One F lies 0.78 Å from a 3-fold site of O, with 3 Zr at 2.18 to 2.36 Å and 6 O at 2.25 to 2.69 Å. A 3-fold site of O is empty, 1.59 Å from the O, 1.03 Å from the N and 3.48 Å from the F. Of the host's other atoms, these have drawn apart: Zr–O from 2.16 to 2.83 Å. Its largest moments, in μB, are 0.54 on N, 0.22 on O and 0.10 on O.", "energy_eV": {"HSE06": -626.566}, "of_which_Kumagai_Oba_correction_eV": 0.9, "nearest_atoms": ["O -0.21 0.22 0.21", "N -0.21 -0.85 0.89", "F 0.12 1.92 -1.22", "O -0.26 -0.59 2.25", "Zr 1.73 0.38 -0.71", "Zr -1.44 2.95 -0.09", "Zr -1.56 -2.50 -0.15", "Zr 1.20 -2.21 2.10", "Zr -0.99 0.64 -2.87", "O 2.47 -0.85 0.97", "O -2.64 -0.81 1.08", "O 0.28 2.02 -3.67", "O -0.58 -3.17 1.67", "O 0.68 -0.49 -2.29", "O -2.39 1.74 -1.76", "O 0.27 4.04 0.22", "O -0.71 2.25 1.77", "O 2.67 1.79 -1.87", "O -0.17 -3.74 -0.93", "O -2.09 -0.95 -1.54", "Zr -2.00 0.76 2.44", "O 2.22 1.77 0.79", "O 2.17 -3.52 0.82"], "next_state_found": {"method": "HSE06", "higher_by_eV": {"HSE06": 0.24}, "net_spin_μB": 1, "structure": "One O lies between the sites, with 1 N at 1.27 Å, 6 O at 2.17 to 2.79 Å, 3 Zr at 2.33 to 2.83 Å and 1 F at 2.34 Å. One N lies between the sites, with 2 O at 1.27 to 1.38 Å and 4 Zr at 2.33 to 2.79 Å. One F lies 0.73 Å from a 3-fold site of O, with 3 Zr at 2.22 to 2.37 Å, 7 O at 2.34 to 2.84 Å and 1 N at 2.83 Å. A 3-fold site of O is empty, 2.19 Å from the O, 1.18 Å from the N and 3.39 Å from the F. Of the host's other atoms, these have drawn apart: Zr–O from 2.16 to 2.90 Å. Its largest moments, in μB, are 0.43 on N, 0.33 on O and 0.11 on O."}}, {"method": "HSE06", "charge": 2, "stable_for_fermi_levels_eV": null, "net_spin_μB": 0, "structure": "One O lies between the sites, with 1 N at 1.35 Å, 1 Zr at 2.05 Å, 1 F at 2.23 Å and 2 O at 2.26 to 2.64 Å. One N lies 0.87 Å from a 3-fold site of O, with 2 O at 1.35 to 1.47 Å and 4 Zr at 2.21 to 2.93 Å. One F lies 0.87 Å from a 3-fold site of O, with 3 Zr at 2.15 to 2.39 Å and 6 O at 2.23 to 2.76 Å. Of the host's other atoms, these have drawn apart: Zr–O from 2.16 to 2.92 Å.", "energy_eV": {"HSE06": -624.612}, "of_which_Kumagai_Oba_correction_eV": 0.442}, {"method": "HSE06", "charge": 1, "stable_for_fermi_levels_eV": null, "net_spin_μB": 1, "structure": "One N lies 0.84 Å from a 3-fold site of O, with 1 O at 1.36 Å and 3 Zr at 2.13 to 2.86 Å. One F lies between the sites, with 3 Zr at 2.18 to 2.39 Å and 7 O at 2.30 to 2.76 Å. Those two atoms are 4.19 Å apart. Its largest moments, in μB, are 0.72 on N and 0.18 on O.", "energy_eV": {"HSE06": -621.555}, "of_which_Kumagai_Oba_correction_eV": 0.122}, {"method": "HSE06", "charge": 0, "stable_for_fermi_levels_eV": [1.95, 2.46], "net_spin_μB": 0, "structure": "One F lies between the sites, with 3 Zr at 2.18 to 2.64 Å, 1 N at 2.29 Å and 5 O at 2.40 to 2.79 Å. One N lies between the sites, with 1 O at 1.49 Å and 4 Zr at 2.13 to 2.69 Å. A 3-fold site of O is empty, 1.13 Å from the F and 1.17 Å from the N. Those two atoms are 2.29 Å apart.", "energy_eV": {"HSE06": -620.728}, "of_which_Kumagai_Oba_correction_eV": 0, "nearest_atoms": ["F 0.39 0.55 -0.92", "N -0.37 -0.60 0.91", "O -0.54 -0.76 2.38", "Zr -1.65 1.06 -0.15", "Zr 1.11 -1.49 -0.68", "Zr 0.89 0.78 1.93", "O 0.49 -1.00 -2.74", "O -0.66 2.77 -0.93", "O 2.35 -0.37 0.92", "O -0.88 1.87 1.62", "O -2.99 -0.41 0.97", "Zr 1.55 0.67 -3.28", "O 2.75 -0.37 -1.68", "Zr -2.26 -1.94 2.29", "O 2.29 2.20 -1.93", "O 1.86 2.28 0.71", "O -0.55 -2.63 -1.05", "O -2.37 -0.36 -1.64", "O -0.15 1.78 -3.59", "O -1.02 -3.45 1.63"]}, {"method": "HSE06", "charge": -1, "stable_for_fermi_levels_eV": null, "net_spin_μB": 1, "structure": "One N lies 0.63 Å from a 3-fold site of O, with 3 Zr at 2.12 to 2.18 Å, 1 F at 2.16 Å and 5 O at 2.45 to 2.74 Å. One F lies between the sites, with 1 N at 2.16 Å, 3 Zr at 2.23 to 2.54 Å and 6 O at 2.36 to 2.77 Å. Those two atoms are 2.16 Å apart. Its largest moments, in μB, are 0.79 on N.", "energy_eV": {"HSE06": -617.833}, "of_which_Kumagai_Oba_correction_eV": 0.015}, {"method": "HSE06", "charge": -2, "stable_for_fermi_levels_eV": [2.46, 5.21], "net_spin_μB": 0, "structure": "One F lies between the sites, with 3 Zr at 2.15 to 2.51 Å and 6 O at 2.28 to 2.65 Å. One N lies on a 4-fold site of O, with 4 Zr at 2.12 to 2.22 Å and 3 O at 2.60 to 2.70 Å. Those two atoms are 3.20 Å apart.", "energy_eV": {"HSE06": -615.799}, "of_which_Kumagai_Oba_correction_eV": 0.169, "nearest_atoms": ["F 1.49 0.55 0.18", "N -1.49 -0.55 -0.18", "Zr -0.77 0.87 1.23", "Zr -3.04 -1.62 0.81", "Zr 2.43 0.50 -1.75", "Zr -2.62 0.49 -1.76", "Zr -0.45 -2.09 -1.40", "Zr 1.97 -1.59 0.78", "O 0.60 -0.58 1.95", "O 1.42 -1.27 -1.30", "O 3.25 2.06 -0.43", "O 0.22 2.60 0.58", "O 3.69 -0.57 -0.16", "O -3.90 -0.96 -1.06", "O 0.75 1.64 -2.12", "O -2.02 2.06 -0.44", "O -1.08 -0.60 -2.85", "O -2.02 -0.61 2.52", "O -2.00 -3.27 -0.40", "O 2.72 2.07 2.22", "Zr 4.28 0.96 1.22"], "next_state_found": {"method": "HSE06", "higher_by_eV": {"HSE06": 0.32}, "net_spin_μB": 0, "structure": "One O lies between the sites, with 3 Zr at 2.06 to 2.32 Å, 1 F at 2.32 Å and 3 O at 2.42 to 2.66 Å. One N lies on a 4-fold site of O, with 4 Zr at 2.12 to 2.20 Å and 5 O at 2.58 to 2.74 Å. One F lies between the sites, with 4 Zr at 2.17 to 2.72 Å and 6 O at 2.32 to 2.71 Å. A 3-fold site of O is empty, 1.32 Å from the O, 4.07 Å from the N and 1.09 Å from the F."}}], "search": {"charges_tried": [-4, -3, -2, -1, 0, 1, 2, 3, 4, 5, 6, 7, 8], "r2SCAN_relaxations_in_the_small_cell": 907, "r2SCAN_relaxations_in_the_main_cell": 90, "HSE06_relaxations": 28}, "host_crystal": {"lattice": "relaxed in r²SCAN", "primitive_cell_Å": ["5.1540 0.0000 -0.0098", "0.0000 5.2256 0.0000", "-0.8618 0.0000 5.2606"], "atoms_Å": ["Zr 0.9036 0.2201 1.5249", "Zr 3.3885 5.0055 3.7259", "Zr 3.8195 2.8328 1.0956", "Zr 0.4727 2.3927 4.1552", "O -0.1904 3.8812 2.7459", "O 4.4826 1.3444 2.5049", "O 4.0516 1.2684 5.1352", "O 0.2405 3.9572 0.1156", "O 1.6574 0.8734 3.4432", "O 2.6348 4.3522 1.8076", "O 2.2039 3.4861 4.4379", "O 2.0883 1.7394 0.8129"], "static_permittivity_in_r2SCAN_xx_yy_zz": [22.5, 21.0, 16.8], "supercells": {"small": {"atoms": 72, "nearest_image_Å": 9.6}, "main": {"atoms": 144, "nearest_image_Å": 12.5, "matrix": [[-1, -2, -1], [1, -2, 1], [-2, 1, 1]], "k_point": [0.23, -0.23, 0.208]}, "large": {"atoms": 288, "nearest_image_Å": 16}}}, "notes_on_the_results": {"notes_with_values_in_HSE06_unless_they_name_another_method": ["N_O–F_i(+6) is metastable: in r²SCAN the same atoms are 0.69 eV lower as another defect, which isn't counted and wasn't itself searched. There: One O lies between the sites, with 1 O at 1.47 Å and 3 Zr at 2.21 to 2.48 Å. One F lies on a 3-fold site of O, with 3 Zr at 2.20 to 2.35 Å, 5 O at 2.49 to 2.74 Å and 1 N at 2.62 Å. One N lies between the sites, with 2 O at 1.26 to 1.28 Å and 4 Zr at 2.38 to 2.94 Å. A 3-fold site of O is empty, 1.41 Å from the O and 5.24 Å from the F.", "N_O–F_i(+6) is metastable: in HSE06 the same atoms are 0.34 eV lower as another defect, which isn't counted and wasn't itself searched. There: One O lies between the sites, with 1 N at 1.23 Å, 3 O at 2.13 to 2.66 Å, 2 Zr at 2.35 to 2.79 Å and 1 F at 2.51 Å. One F lies 0.54 Å from a 3-fold site of O, with 3 Zr at 2.27 Å and 6 O at 2.50 to 2.72 Å. One N lies between the sites, with 2 O at 1.22 to 1.23 Å and 3 Zr at 2.16 to 2.93 Å. A 3-fold site of O is empty, 1.31 Å from the O, 3.26 Å from the F and 1.65 Å from the N. Of the host's other atoms, these have drawn together: O–O from 2.80 to 1.44 Å. Of the host's other atoms, these have drawn apart: Zr–O from 2.05 to 2.77 Å and O–Zr from 2.16 to 3.18 Å.", "N_O–F_i(+6) has more of the host's atoms off their sites than at -2, so its further carriers may be held by the rearranged host as much as by the defect.", "N_O–F_i(+6) has a charge correction of 2.9 eV, so its energy is less sure.", "N_O–F_i(+6) fits a point charge poorly, so its correction may be off by 0.4 eV, by a rough estimate.", "N_O–F_i(+4) is metastable: in r²SCAN the same atoms are 1.62 eV lower as another defect, which isn't counted and wasn't itself searched. There: One N lies between the sites, with 2 O at 1.26 to 1.27 Å and 2 Zr at 2.48 to 2.72 Å. One F lies on a 3-fold site of O, with 3 Zr at 2.16 to 2.35 Å, 5 O at 2.51 to 2.66 Å and 1 N at 2.52 Å. Those two atoms are 2.52 Å apart.", "N_O–F_i(+4) is metastable: in HSE06 the same atoms are 0.75 eV lower as another defect, which isn't counted and wasn't itself searched. There: One O lies between the sites, with 1 N at 1.22 Å, 3 O at 2.12 to 2.70 Å, 2 Zr at 2.38 to 2.73 Å and 1 F at 2.39 Å. One N lies between the sites, with 2 O at 1.22 Å and 2 Zr at 2.15 to 2.90 Å. One F lies 0.36 Å from a 3-fold site of O, with 3 Zr at 2.20 to 2.30 Å and 6 O at 2.39 to 2.78 Å. A 3-fold site of O is empty, 1.26 Å from the O, 1.67 Å from the N and 3.10 Å from the F. Of the host's other atoms, these have drawn apart: Zr–O from 2.05 to 2.79 Å.", "N_O–F_i(+4) has more of the host's atoms off their sites than at -2, so its further carriers may be held by the rearranged host as much as by the defect.", "N_O–F_i(+3) is metastable: in r²SCAN the same atoms are 1.39 eV lower as another defect, which isn't counted and wasn't itself searched. There: One F lies on a 3-fold site of O, with 3 Zr at 2.18 to 2.34 Å and 4 O at 2.53 to 2.71 Å. One N lies between the sites, with 2 O at 1.35 to 1.38 Å and 4 Zr at 2.43 to 2.94 Å. Those two atoms are 4.21 Å apart. Its largest moments, in μB, are 0.65 on N, 0.15 on O and 0.12 on O.", "N_O–F_i(+3) has more of the host's atoms off their sites than at -2, so its further carriers may be held by the rearranged host as much as by the defect.", "N_O–F_i(0) is metastable: in r²SCAN the same atoms are 0.64 eV lower as another defect, which isn't counted and wasn't itself searched. There: One F lies on a 3-fold site of O, with 3 Zr at 2.18 to 2.25 Å and 6 O at 2.48 to 2.79 Å. One N lies 0.65 Å from a 3-fold site of O, with 1 O at 1.49 Å and 3 Zr at 2.11 to 2.16 Å. Those two atoms are 3.53 Å apart.", "N_O–F_i(0) is metastable: in HSE06 the same atoms are 0.60 eV lower as another defect, which isn't counted and wasn't itself searched. There: One F lies on a 3-fold site of O, with 3 Zr at 2.17 to 2.30 Å, 4 O at 2.54 to 2.70 Å and 1 N at 2.75 Å. One N lies 0.60 Å from a 3-fold site of O, with 1 O at 1.47 Å and 3 Zr at 2.12 to 2.24 Å. Those two atoms are 2.75 Å apart.", "In HSE06, for Fermi levels from 1.48 to 2.42 eV, the atoms of N_O–F_i are lowest at the charge +1, by up to 1.07 eV, with an atom on or near another's site. That is taken as another defect and isn't counted, so the charges that are given as stable there are only metastable. There: One F lies 0.40 Å from a 3-fold site of O, with 3 Zr at 2.18 to 2.37 Å, 1 N at 2.50 Å and 4 O at 2.57 to 2.61 Å. One N lies 0.91 Å from a 3-fold site of O, with 1 O at 1.36 Å and 2 Zr at 2.19 to 2.21 Å. Those two atoms are 2.50 Å apart. Its largest moments, in μB, are 0.72 on N and 0.20 on O.", "In r²SCAN, at some Fermi levels, the atoms of N_O–F_i are lower as another defect of charge +3, which isn't counted. There: One F lies on a 3-fold site of O, with 3 Zr at 2.18 to 2.34 Å and 4 O at 2.53 to 2.71 Å. One N lies between the sites, with 2 O at 1.35 to 1.38 Å and 4 Zr at 2.43 to 2.94 Å. Those two atoms are 4.21 Å apart. Its largest moments, in μB, are 0.65 on N, 0.15 on O and 0.12 on O.", "F_i(+1) is metastable: in r²SCAN the same atoms are 1.61 eV lower as another defect, which isn't counted and wasn't itself searched. There: One F lies on a 3-fold site of O, with 3 Zr at 2.17 to 2.27 Å and 5 O at 2.39 to 2.73 Å. One O lies 0.77 Å from a 3-fold site of O, with 1 O at 1.47 Å and 3 Zr at 2.17 to 2.36 Å. Those two atoms are 2.39 Å apart.", "F_i(+1) is metastable: in HSE06 the same atoms are 0.39 eV lower as another defect, which isn't counted and wasn't itself searched. There: One O lies between the sites, with 3 O at 2.06 to 2.31 Å, 3 Zr at 2.28 to 2.73 Å and 1 F at 2.39 Å. One F lies on a 3-fold site of O, with 3 Zr at 2.18 to 2.28 Å and 5 O at 2.39 to 2.70 Å. Those two atoms are 2.39 Å apart. Its largest moments, in μB, are 1.18 on O, 0.43 on O, 0.29 on O and 0.10 on O.", "F_i(0) has more of the host's atoms off their sites than at -1, so its further carriers may be held by the rearranged host as much as by the defect.", "In r²SCAN, at some Fermi levels, the atoms of F_i are lower as another defect of charge +1, which isn't counted. There: One F lies on a 3-fold site of O, with 3 Zr at 2.17 to 2.27 Å and 5 O at 2.39 to 2.73 Å. One O lies 0.77 Å from a 3-fold site of O, with 1 O at 1.47 Å and 3 Zr at 2.17 to 2.36 Å. Those two atoms are 2.39 Å apart.", "In HSE06 the host traps a hole by itself, 0.17 eV from the band's edge, so a further one that a defect holds no more than 0.05 eV deeper isn't counted."]}, "run_times": ["search of many r²SCAN relaxations, four at a time, in the small cell, 16 runs (72 to 73 atoms): 890 to 2,351 s each on 16 vCPUs (AMD EPYC).", "r²SCAN relaxation, in the main cell, 91 runs: 39 to 443 s each on 8 vCPUs (AMD EPYC, Intel Xeon).", "HSE06 band edges, in the primitive cell (12 atoms): 15 s on 32 vCPUs (AMD EPYC).", "r²SCAN band edges, in the primitive cell, 2 runs (12 atoms): 4 to 33 s each on 32 vCPUs (AMD EPYC).", "HSE06 relaxation, in the main cell, 29 runs: 6 to 26 s each on one H100.", "r²SCAN relaxation, in the large cell, 7 runs: 4 to 10 s each on one H100.", "PBE0 relaxation, in the main cell, 7 runs: 6 to 11 s each on one H100.", "PBE0 band edges, in the primitive cell (12 atoms): 13 s on 32 vCPUs (AMD EPYC)."]}